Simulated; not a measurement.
{"formula": "Te3Se", "space_group": "C2/m", "property": "relaxed structure and formation energy", "method": {"name": "r²SCAN+rVV10", "program": "dft", "known_error": "On compounds with a large volume per atom in our tests, it missed measured formation enthalpies by 0.06 eV per atom and volumes by 1.7% on average. Its competing phases and elements may have used one too. Put on one zero, their energies agreed within 0.13 meV per atom in nine of ten, but about one magnetic run in fifty ended in another state."}, "notes": ["A learned potential took the relaxation's first steps, and DFT finished it. No distortion of lower symmetry was looked for, except any that an order of spins or orbitals brings, so the crystal may be unstable against one.", "The values with spin–orbit coupling rest on a further run, with no atom moved. All the others leave it out.", "The hull is built from a list of measured and predicted phases of these elements, in the same method. Most of those were relaxed by a learned potential and then loosely by DFT, which in a few left the potential's cell as it was.", "The states at the Fermi level are averaged over about 0.1 eV.", "A label such as Te1 counts that element's sites, in the structure's order.", "The formation energy is relative to trigonal Te and trigonal Se."], "structure": {"cell": {"a": 7.607, "b": 4.292, "c": 7.832, "beta": 112.33}, "sites": [["Te", "2a", 0, 0, 0], ["Te", "4i", 0.2193, 0, 0.7406], ["Se", "2d", 0, 0.5, 0.5]], "relaxed_in": "r²SCAN+rVV10", "before_relaxation": {"source": "a calculated one from the Alexandria database", "space_group": "C2/m", "cell": {"a": 7.421, "b": 4.473, "c": 7.664, "beta": 109.74}, "sites": [["Te", "2a", 0, 0, 0], ["Te", "4i", 0.2518, 0, 0.7381], ["Se", "2d", 0, 0.5, 0.5]]}}, "values": {"formation_energy_eV_per_atom": 0.083, "energy_above_hull_meV_per_atom": 98, "cohesive_energy_eV_per_atom": 2.47, "band_gap_eV": 0.0, "states_at_fermi_level_per_eV_per_atom": 0.51, "unenhanced_sommerfeld_coefficient_mJ_per_K2_per_mol_of_atoms": 1.2, "density_g_per_cm3": 6.48, "volume_Å3_per_atom": 29.57, "magnetic_order": "none", "formation_energy_with_spin_orbit_eV_per_atom": 0.08, "band_gap_with_spin_orbit_eV": 0.0, "states_at_fermi_level_with_spin_orbit_per_eV_per_atom": 0.5, "dimensions_of_bonding": 3, "is_polar": false, "nearest_neighbours_Å": {"Te–Se": 2.92, "Te–Te": 3.08}, "neighbours": {"Te1": "6 Te (2 at 3.08 and 4 at 3.16 Å)", "Te2": "2 Se at 2.92 Å and 3 Te (1 at 3.08 and 2 at 3.16 Å)", "Se": "4 Te at 2.92 Å"}, "lowest_mixture_of_other_formulas": [{"formula": "Te2Se", "space_group": "C2", "share_of_atoms": 0.75, "formation_energy_eV_per_atom": -0.019, "structure_is_from": "our own calculations"}, {"formula": "Te", "share_of_atoms": 0.25}], "energy_above_that_mixture_meV_per_atom": 98}, "notes_on_the_results": {"notes": ["Another structure of this formula, one from the Materials Project in space group P6_3/mmc, lies 150 meV per atom above the crystal.", "No lower state came from starting with parallel or opposed spins."]}, "run_times": {"relaxation_and_ground_state": ["The learned potential PET-MAD, first guess at the structure, which DFT may not use (4 atoms): 8 s on 4 vCPUs (AMD EPYC).", "r²SCAN+rVV10 single point, 6 runs (4 atoms): from 11 s (288 k-points, spin-polarised, light settings) to 14 s (384 k-points, light settings) on 4 vCPUs (AMD EPYC), summing to 78 s.", "r²SCAN+rVV10 single point, 4 runs (8 atoms, spin-polarised, light settings): from 5 s to 9 s (both of those: 144 k-points) on 16 vCPUs (AMD EPYC), summing to 32 s.", "r²SCAN+rVV10 relaxation, 2 runs (4 atoms): 15 s (300 k-points, 10 steps) and 44 s (1,944 k-points, 13 steps) on 16 vCPUs (AMD EPYC).", "r²SCAN+rVV10 single point with band energies (4 atoms, 405 k-points, bands at 501 k-points): 12 s on 16 vCPUs (AMD EPYC).", "r²SCAN+rVV10 single point with density of states (4 atoms, 1,372 k-points): 15 s on 16 vCPUs (AMD EPYC).", "r²SCAN+rVV10+SOC single point with density of states (4 atoms, 1,372 k-points): 45 s on 16 vCPUs (AMD EPYC).", "Together these used 49 vCPU-minutes."]}}